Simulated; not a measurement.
{"formula": "CsPa(PO4)2", "space_group": "P-3", "property": "band gap", "method": {"name": "HSE06, without phonons or spin–orbit coupling, but for the values that name the coupling", "program": "dft", "known_error": "In our three tests on gaps that end in an empty f level, HSE06 without spin–orbit coupling lay 0 to 1.1 eV above the measured optical gap."}, "notes": ["The change that spin–orbit coupling makes to the gap is from HSE06 made self-consistent with it.", "The remaining notes are on the crystal's structure and ground state.", "Few compounds of Pa have been made, so a missing competing phase is likelier than usual."], "structure": {"cell": {"a": 5.348, "c": 9.012}, "sites": [["Cs", "1a", 0, 0, 0], ["Pa", "1b", 0, 0, 0.5], ["P", "2d", "1/3", "2/3", 0.2893], ["O", "2d", "1/3", "2/3", 0.1253], ["O", "6g", 0.1115, 0.3677, 0.3579]], "relaxed_in": "r²SCAN", "starting_structure": "a calculated one from the Alexandria database"}, "values": {"band_gap_eV": 4.52, "gap_type": "direct", "valence_top_at": "Γ", "conduction_bottom_at": "Γ", "least_direct_gap_eV": 4.52, "band_gap_with_spin_orbit_eV": 4.35, "least_direct_gap_with_spin_orbit_eV": 4.35}, "ground_state": {"method": "r²SCAN", "program": "dft", "energy_above_hull_meV_per_atom": 0, "band_gap_eV": 2.95, "band_gap_with_spin_orbit_eV": 2.79, "magnetic_order": "none"}, "notes_on_the_results": {"notes": ["The conduction bands are as low at A, to within 0.01 eV."]}, "run_times": {"this_property": ["HSE06 single point with band energies (12 atoms, 48 k-points, bands at 2 k-points): 50 s on 16 vCPUs (Intel Xeon).", "HSE06 single point (12 atoms, 18 k-points): 13 s on 16 vCPUs (Intel Xeon).", "HSE06+SOC single point (12 atoms, 18 k-points): 1.9 min on 16 vCPUs (Intel Xeon).", "Together these used 48 vCPU-minutes."]}}